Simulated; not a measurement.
{"formula": "Eu2GeRuO8", "space_group": "P1", "property": "magnetic ordering temperature, exchange couplings and magnons", "method": {"name": "r²SCAN+U (U = 5.4 eV on Eu) linear response, with a classical Monte Carlo", "program": "The DFT code and UppASD 6.0.2", "known_error": "Our tests had too few crystals with such spins to give its error."}, "notes": ["These values belong to the calculated collinear order, which may well not be the real one, and another order would have others.", "The spins are turned slightly, with all the electrons free to relax, and the energy is mapped on E = −Σ J e·e over pairs of unit vectors, so a positive J favours parallel spins.", "The response is on a k-mesh of 105 points, with 252 empty bands and a smearing of 0.05 eV.", "The Curie–Weiss temperature is much rougher than an ordering temperature, and can have the wrong sign where couplings compete.", "With a U the couplings and magnons may still be too strong. Classical spins order too low, which can hide that in the temperature.", "An element's sites are numbered as they come in the structure.", "The remaining notes are on the crystal's structure and ground state.", "r²SCAN puts Eu's filled 4f levels too high, which narrows the gap of a compound of divalent Eu or closes it, and its volume can be 5% too small. It also binds trivalent Eu too weakly, by about 0.6 eV for each Eu atom beyond its usual error, in our test against measurement.", "Beside the open 4f shell of trivalent Ce, Eu or Yb, the gap in r²SCAN usually opens at the 4f levels, and was 4 to 8 times too narrow in our tests on five oxides.", "r²SCAN can choose the wrong magnetic order, or give one to a crystal that really has none."], "caution": "Some of these results are doubtful; see the notes after them.", "values": {"curie_temperature_K": null}, "structure": {"cell": {"a": 5.018, "b": 5.28, "c": 6.523, "alpha": 110.98, "beta": 108.36, "gamma": 92.4}, "sites": [["Eu", "1a", 0, 0, 0], ["Eu", "1a", 0.2209, 0.7087, 0.4701], ["Ge", "1a", 0.5027, 0.5046, 0.9866], ["Ru", "1a", 0.7411, 0.2492, 0.5412], ["O", "1a", 0.0118, 0.0801, 0.6596], ["O", "1a", 0.2754, 0.6788, 0.8367], ["O", "1a", 0.3258, 0.4117, 0.1482], ["O", "1a", 0.4285, 0.0166, 0.339], ["O", "1a", 0.5974, 0.2025, 0.8007], ["O", "1a", 0.6926, 0.5995, 0.6478], ["O", "1a", 0.8365, 0.7201, 0.1573], ["O", "1a", 0.9096, 0.2956, 0.3396]], "relaxed_in": "r²SCAN", "starting_structure": "a guess, made by putting other elements into another crystal's structure, and relaxing or resizing it with learned potentials"}, "ground_state": {"method": "r²SCAN", "program": "dft", "energy_above_hull_meV_per_atom": 19, "magnetic_order": "ferromagnetic", "kind_of_order_is_decided_in_this_method": false}, "notes_on_the_results": {"notes": ["None of the figures below is given as a value, since its Eu has the moment of the trivalent ion, whose real orbital moment cancels its spin, so that the real crystal may lack the model's spins on Eu.", "In this calculation it is an insulator. Its spins are Eu1 6.01, Eu2 6.01 and Ru 1.96 μB, with what they induce around them. The moments on O8 (0.19 μB), O4 (0.11 μB) and O6 (0.12 μB) count as induced, and not as spins.", "The chief couplings in meV, each with the first atom's number of such neighbours: Eu2–Ru +3.26 (2 at 3.59 Å), −1.17 (1 at 3.67 Å), +1.65 (1 at 3.81 Å); Eu1–Ru +3.71 (1 at 3.59 Å), −1.19 (1 at 3.87 Å), +1.18 (1 at 3.95 Å); Eu1–Eu2 −0.13 (1 at 3.73 Å), −0.14 (1 at 3.79 Å), 0.00 (1 at 3.79 Å); Ru–Ru −3.46 (2 at 5.02 Å). They are chosen by strength, number and nearness, and the strongest left out is Ru–Ru −1.67 (2 at 7.13 Å).", "All of one atom's couplings add up to: Eu1 +3.87, Eu2 +6.92, Ru −0.92 meV. The model fades them out between 7 and 14 Å, and each sum is of the faded ones, though the chief couplings are given whole. Couplings that aren't listed change these sums markedly.", "Cooled in UppASD, the model ends in another collinear order, 3.3 meV per spin below this order. That gain is 66.8% of the cooled state's energy. In that state the Eu2–Ru pairs at 3.81 Å that are parallel in this order have a mean cosine of −1.00, and the Ru–Ru pairs at 5.02 Å that are parallel in this order have a mean cosine of −1.00.", "In a classical Monte Carlo (UppASD) the cooled state orders at 22 K, against 45 K in mean field. That state isn't the collinear order that was calculated. Couplings from small turns may not hold so far from the calculated order, so they suggest only that turning some spins would lower it. The Curie–Weiss temperature is +10 K for these classical spins.", "In our tests this response put near neighbours' couplings up to about 4 meV too far in favour of the order that it started from. With couplings as weak as these, that can decide whether the order is stable, and raise its temperature and its magnons' energies and speeds.", "With the same couplings, quantum spins that all had one S would have mean-field and Curie–Weiss temperatures (S + 1)/S times as large as these classical ones. But the model's moments differ in size, and if the real spins do too, no such factor holds.", "The remaining notes are on the crystal's structure and ground state.", "The crystal's relaxation began in space group C2 with 12 atoms in the primitive cell, and didn't keep that symmetry.", "Its Eu has a moment of about 6 μB, which marks it as trivalent, or nearly so. The real trivalent ion has no moment in its ground state, since its orbital moment, which is left out here, cancels its spin. r²SCAN also puts its one empty majority-spin 4f level at or just above the Fermi level, which closes any real gap or makes it far too narrow.", "The magnetic order is undecided, since an order that lay near or below parallel spins in rougher runs has no final run on this structure.", "The ground state leaves out spin–orbit coupling, which is strong on Ru, and can change or remove the moments, and with them the order and any gap."]}, "run_times": {"this_property": ["r²SCAN+U single point (24 atoms, 60 k-points, spin-polarised, light settings): 26 s on 16 vCPUs (AMD EPYC).", "r²SCAN+U single point with exchange couplings, with its SCF unconverged (24 atoms, 105 k-points, spin-polarised): 18 min on 16 vCPUs (Intel Xeon).", "r²SCAN+U single point with exchange couplings (24 atoms, 105 k-points, spin-polarised): 82 min on 16 vCPUs (Intel Xeon).", "UppASD, classical Heisenberg Monte Carlo temperature scan with the model's ground state (6 spins and 690 couplings per cell, supercells of some thousands of spins): 39 s on 16 vCPUs (AMD EPYC).", "Together these used 27 vCPU-hours."]}}